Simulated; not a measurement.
{"formula": "SmPdGa", "space_group": "Pnma", "property": "surface energy and work function", "of": {"face": "(1 0 0)", "termination": "Sm, with Ga at 1.10 Å beneath it as cut"}, "method": {"name": "r²SCAN on a slab", "program": "our DFT code", "known_error": "In our r²SCAN tests, work functions were 0.2 eV too low on average and up to 0.7 (37 faces of 16 crystals), and five elements' mean surface energies within 21% of measurement; compounds' are untested."}, "notes": ["The surface stress is rough: in our test on one face of a metal, it went from 0.8 to 1.9 N/m with the mesh and the thickness.", "The cut breaks 17.5 Sm–Ga (3.15 to 3.22 Å), 17.5 Sm–Pd (3.24 to 3.43 Å), 11.7 Sm–Sm (3.64 to 3.77 Å) and 5.8 Pd–Ga (2.75 Å) bonds per nm², for the two new faces together.", "The slab is bare and stoichiometric. A learned potential (PET-OMat) chose its cut and starting positions, from which r²SCAN relaxed it. A reconstruction may have been missed, and no other thickness was tried.", "The remaining notes are on the crystal's structure and ground state.", "Sm is calculated as trivalent, with its 4f electrons held in the core, so their moment and levels are left out. Its PAW file is pslibrary's, regenerated with an added f projector that was set by agreement with VASP."], "caution": "The crystal's structure or ground state is in some doubt; see the notes after the results.", "structure": {"cell": {"a": 7.096, "b": 4.502, "c": 7.617}, "sites": [["Sm", "4c", 0.0198, 0.25, 0.1981], ["Pd", "4c", 0.2889, 0.25, 0.9059], ["Ga", "4c", 0.1754, 0.25, 0.5779]], "relaxed_in": "r²SCAN", "starting_structure": "a calculated one from the Materials Project", "slab": {"atoms": 24, "thickness_A": 14.2, "surface_cell": {"a": 4.5, "b": 7.62, "gamma": 90.0}}}, "values": {"surface_energy_J_per_m2": 1.3, "work_function_eV": 2.68, "tensile_surface_stress_averaged_over_directions_N_per_m": 0.7, "outer_atoms_move_out_from_slab_middle_A": {"Sm": -0.26}}, "ground_state": {"method": "r²SCAN", "program": "our DFT code", "energy_above_hull_meV_per_atom": 0, "magnetic_order_without_4f_moments": "none"}, "notes_on_the_results": {"notes": ["The remaining notes are on the crystal's structure and ground state.", "Learned potentials relaxed some other structures of this formula and put them higher, and DFT didn't calculate them, so one may still be lower."]}, "run_times": {"this_property": ["The learned potential PET-OMat, first guess at the structure, which DFT may not use (12 atoms): 9 s on 4 vCPUs (Intel Xeon).", "The learned potential PET-OMat, screening and relaxations of candidate slabs, 3 runs (at most 112 atoms): from 37 s (1 face) to 3.4 min (13 faces) on 16 vCPUs (Intel Xeon), summing to 4.6 min.", "Our DFT code, r²SCAN relaxation in a fixed cell (24 atoms, 32 k-points, cell with vacuum, 7 steps): 1.7 min on 4 vCPUs (Intel Xeon 6975P-C).", "Our DFT code, r²SCAN relaxation in a fixed cell, 2 runs (24 atoms, cell with vacuum, 5 steps): 40 s (48 k-points) and 49 s (40 k-points) on 16 vCPUs.", "Our DFT code, r²SCAN single point, 3 runs: from 84 s (12 atoms, 960 k-points) to 3.1 min (12 atoms, 936 k-points) on 4 vCPUs (Intel Xeon), summing to 6.3 min.", "Our DFT code, r²SCAN single point, 3 runs: from 18 s (12 atoms, 864 k-points) to 76 s (24 atoms, 96 k-points, cell with vacuum) on 16 vCPUs, summing to 2.6 min.", "Together these used 2.9 vCPU-hours.", "These runs were for 3 cuts of its faces together."]}}